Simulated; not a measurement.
{"material": "amorphous Ta₁O₂.₁₄N₀.₂₄ on monolayer WSe₂", "family": "amorphous insulators on monolayer channels", "design": {"channel": "WSe2", "host": "Ta", "guest": null, "share": 0.4, "nitrogen": 0.1}, "what": "one periodic stack of amorphous Ta₁O₂.₁₄N₀.₂₄ and monolayer WSe₂, with two interfaces", "formula": "Ta35W12H8N9O78Se24", "method": "A stack is periodic, with one perfect trigonal prismatic sheet of 12 formula units between the two faces of a film of the insulator. The film was melted and quenched alone by the learned potential PET-MAD, with every mass set to 25 u, and four hydrogens on each face, which extra anions balance (two H₂O in an oxide). Restraints kept it within 21 Å, the anions apart, and each hydrogen on an anion near its face. That potential, with D3's dispersion, laid the sheet on the film and set the stack's height. Then r²SCAN+rVV10 relaxed its atoms for up to about eight steps at Γ, and r²SCAN at one other k-point lined up the sheet and the film's middle by the potentials at their atoms. The insulator's edges are medians over 6 cells of the glass alone, which PET-MAD quenched and r²SCAN relaxed. They are from PBE0 with 1/ε∞ of exact exchange, in one snapshot of PET-MAD's zero-point and 300 K vibrations. The sheet is cut from the 2H crystal, as r²SCAN+rVV10 relaxes that. Its edges are the free sheet's in HSE06, each moved as spin–orbit coupling moves r²SCAN's. The code is our DFT code, but for the crystal, the spin–orbit shifts and the glass's ε∞, which are VASP's.", "check_against_measurements": {"summary": "This method failed its check, against 20 barriers for holes by photoemission on MoS₂ and WS₂ of one or more layers. A change of insulator was 1.31 eV off (root mean square), where 0.5 was allowed and predicting no change gives 1.28. The values were 1.0 eV off, and the worst, one each of TiO₂ and ZnO, 2.5 eV. Three changes of channel on silica were 0.95 eV off, against 0.57. Six conduction edges by internal photoemission were from 0.4 eV too low to 1.4 eV too high. These figures are from before hydrogen was tethered to the anions in the melt. The channel's gap, which the barrier for electrons subtracts, is unchecked, as are the density, the permittivity and the bonds.", "properties": {}}, "caveats": ["The barriers rest on the dipoles of the film's faces, which the potential and the assumed amount of hydrogen set, and the standard errors leave that out. The potential feels no long-range field, and nothing keeps a film unpolarised. So a stack's barriers are for the film's middle, between faces whose own can differ by 2 eV. An insulator that is grown on a sheet may meet it quite differently, and its screening of the sheet's gap isn't included.", "A stack has a gap if r²SCAN gives it over 0.3 eV at its one k-point. The others are averaged in, and the mean is unsound if they are the majority.", "By our own rule, a cell is partly crystallised if its cations' strongest Bragg peak is over half a perfect crystal's. Glassy ones have 0.15 to 0.4 of it, and some lie between.", "The hybrid's gaps of these glasses can miss those of real films by about 2 eV either way. Silica's is 9.9 eV against a measured 8.9 (Afanas'ev and Stesmans, 2000).", "The quick quench leaves defects in some films, such as molecules of water, or silicon with under four anions."], "this_stack": {"electron_barrier_ev": -0.044, "hole_barrier_ev": 3.066, "r2scan_gap_at_one_k_point_ev": 1.476}, "mean_of_all_stacks": {"electron_barrier_ev": 0.1, "hole_barrier_ev": 2.92, "percent_with_a_gap": 93.75}, "partly_crystallised": false, "strongest_bragg_peak_of_the_cations": 0.287, "closest_pair_across_without_hydrogen": {"atoms": "Se–O", "angstrom": 2.86}, "hydrogens_on_no_anion": 0, "oxygens_with_two_or_more_hydrogens": 1, "quench_ps": 13.8, "structure_from_learned_potential": {"lattice_angstrom": [[11.424, 0.0, 0.0], [-5.712, 9.894, 0.0], [0.0, 0.0, 27.169]], "sites_fractional": [["W", 0.1554, 0.6753, 0.0604], ["Se", 0.8226, 0.3436, 0.0009], ["Se", 0.8223, 0.3414, 0.1226], ["W", 0.322, 0.0079, 0.0606], ["Se", 0.9883, 0.6747, 0.9998], ["Se", 0.9902, 0.6762, 0.1223], ["W", 0.1556, 0.1747, 0.0607], ["Se", 0.823, 0.8418, 0.9991], ["Se", 0.8208, 0.8409, 0.1215], ["W", 0.322, 0.5082, 0.0594], ["Se", 0.9894, 0.1754, 0.9995], ["Se", 0.9895, 0.1747, 0.1222], ["W", 0.4892, 0.8427, 0.0588], ["Se", 0.1534, 0.5076, 0.9992], ["Se", 0.157, 0.5089, 0.1215], ["W", 0.4895, 0.3412, 0.0605], ["Se", 0.1557, 0.0081, 0.9995], ["Se", 0.1561, 0.0086, 0.1219], ["W", 0.6556, 0.6748, 0.0599], ["Se", 0.3228, 0.3405, 0.9989], ["Se", 0.3232, 0.3433, 0.1213], ["W", 0.8232, 0.0087, 0.0604], ["Se", 0.4897, 0.6751, 0.9981], ["Se", 0.4873, 0.6761, 0.1193], ["W", 0.6559, 0.1754, 0.0608], ["Se", 0.3211, 0.8421, 0.9985], ["Se", 0.3236, 0.841, 0.1208], ["W", 0.823, 0.5089, 0.0617], ["Se", 0.489, 0.1739, 0.9998], ["Se", 0.4885, 0.1746, 0.122], ["W", 0.9892, 0.8418, 0.0608], ["Se", 0.658, 0.5077, 0.9999], ["Se", 0.6545, 0.5088, 0.1219], ["W", 0.9886, 0.3413, 0.061], ["Se", 0.6584, 0.0111, 0.9988], ["Se", 0.6549, 0.0068, 0.1211], ["O", 0.211, 0.8293, 0.4491], ["O", 0.1421, 0.3874, 0.7827], ["O", 0.7708, 0.3761, 0.6302], ["Ta", 0.3377, 0.3915, 0.463], ["O", 0.8987, 0.6, 0.7485], ["Ta", 0.3065, 0.6157, 0.556], ["Ta", 0.9714, 0.3701, 0.3091], ["O", 0.3104, 0.3157, 0.3277], ["O", 0.3204, 0.9413, 0.2293], ["Ta", 0.9883, 0.0215, 0.6901], ["O", 0.3478, 0.752, 0.837], ["O", 0.3936, 0.064, 0.3976], ["O", 0.7684, 0.6525, 0.8204], ["O", 0.1534, 0.4238, 0.5602], ["N", 0.6439, 0.3109, 0.9048], ["Ta", 0.9457, 0.6483, 0.8153], ["O", 0.7142, 0.5334, 0.4404], ["Ta", 0.1375, 0.552, 0.6777], ["O", 0.1678, 0.6662, 0.5386], ["O", 0.4021, 0.012, 0.5105], ["Ta", 0.121, 0.2792, 0.6032], ["O", 0.3758, 0.6038, 0.4943], ["O", 0.1396, 0.0346, 0.6513], ["Ta", 0.6885, 0.4755, 0.872], ["O", 0.9461, 0.4067, 0.7173], ["O", 0.1684, 0.3711, 0.4508], ["O", 0.6519, 0.5025, 0.5753], ["Ta", 0.4111, 0.8168, 0.6953], ["O", 0.8532, 0.2239, 0.8114], ["O", 0.4734, 0.531, 0.424], ["O", 0.4001, 0.3844, 0.5261], ["Ta", 0.1467, 0.197, 0.296], ["O", 0.1168, 0.4273, 0.356], ["O", 0.1529, 0.1511, 0.5588], ["Ta", 0.4088, 0.9607, 0.4464], ["N", 0.0234, 0.5333, 0.4463], ["O", 0.5513, 0.3773, 0.3659], ["Ta", 0.9676, 0.2895, 0.76], ["O", 0.8244, 0.8655, 0.6842], ["O", 0.6687, 0.7416, 0.406], ["Ta", 0.2416, 0.5853, 0.8027], ["Ta", 0.6506, 0.3038, 0.5793], ["Ta", 0.8327, 0.5077, 0.6882], ["N", 0.0858, 0.3201, 0.2664], ["O", 0.3456, 0.9638, 0.8164], ["Ta", 0.5626, 0.7336, 0.4591], ["Ta", 0.6772, 0.6951, 0.2593], ["O", 0.2721, 0.957, 0.5883], ["O", 0.2848, 0.3016, 0.6289], ["O", 0.5374, 0.7622, 0.6745], ["O", 0.6606, 0.3662, 0.7188], ["O", 0.9665, 0.5238, 0.2867], ["O", 0.6986, 0.9132, 0.4806], ["Ta", 0.2408, 0.0, 0.2786], ["O", 0.8675, 0.2635, 0.9046], ["Ta", 0.5911, 0.6572, 0.8238], ["Ta", 0.0802, 0.684, 0.4849], ["O", 0.8294, 0.648, 0.3514], ["Ta", 0.4947, 0.929, 0.822], ["O", 0.2698, 0.8827, 0.717], ["N", 0.7131, 0.0083, 0.3736], ["O", 0.4405, 0.8135, 0.5559], ["O", 0.6059, 0.8255, 0.8287], ["O", 0.4609, 0.9498, 0.6458], ["Ta", 0.7365, 0.0623, 0.4395], ["Ta", 0.4456, 0.9698, 0.5759], ["O", 0.4192, 0.5689, 0.5902], ["O", 0.9238, 0.6897, 0.5097], ["O", 0.1927, 0.4767, 0.8771], ["O", 0.7248, 0.3873, 0.5179], ["Ta", 0.6514, 0.6858, 0.6869], ["O", 0.9049, 0.2143, 0.4533], ["N", 0.2603, 0.6438, 0.7328], ["O", 0.8158, 0.1994, 0.2843], ["Ta", 0.561, 0.2843, 0.7752], ["O", 0.4013, 0.5627, 0.813], ["N", 0.1744, 0.1014, 0.2452], ["O", 0.2742, 0.6681, 0.6338], ["Ta", 0.9204, 0.6651, 0.2929], ["O", 0.5908, 0.1444, 0.8002], ["O", 0.5971, 0.0339, 0.8767], ["O", 0.9614, 0.0735, 0.3206], ["O", 0.5278, 0.5108, 0.6612], ["O", 0.5101, 0.907, 0.7509], ["Ta", 0.261, 0.1129, 0.5999], ["Ta", 0.639, 0.5656, 0.3782], ["O", 0.0788, 0.8267, 0.8071], ["O", 0.5384, 0.4019, 0.8166], ["N", 0.8949, 0.8142, 0.2496], ["O", 0.6223, 0.1259, 0.5713], ["O", 0.8741, 0.3214, 0.3705], ["O", 0.8817, 0.5831, 0.8825], ["O", 0.3783, 0.1589, 0.7561], ["O", 0.9752, 0.1283, 0.6325], ["Ta", 0.7163, 0.2287, 0.8633], ["Ta", 0.233, 0.9684, 0.7655], ["Ta", 0.7374, 0.5649, 0.5065], ["O", 0.4621, 0.8266, 0.4374], ["Ta", 0.0216, 0.383, 0.4188], ["Ta", 0.3802, 0.2077, 0.3612], ["O", 0.7804, 0.626, 0.6656], ["O", 0.1022, 0.8158, 0.2957], ["O", 0.6945, 0.8744, 0.273], ["Ta", 0.4706, 0.4341, 0.5975], ["O", 0.6201, 0.6508, 0.7507], ["O", 0.5719, 0.6358, 0.2083], ["O", 0.4174, 0.1324, 0.3033], ["N", 0.5942, 0.5819, 0.8902], ["O", 0.9457, 0.1346, 0.7285], ["O", 0.0869, 0.0015, 0.7424], ["O", 0.6425, 0.6629, 0.506], ["O", 0.07, 0.5757, 0.8158], ["O", 0.1903, 0.0674, 0.3413], ["O", 0.6042, 0.103, 0.4525], ["O", 0.1233, 0.3879, 0.6588], ["O", 0.011, 0.5999, 0.6569], ["O", 0.3302, 0.2498, 0.4288], ["O", 0.76, 0.5749, 0.2554], ["O", 0.7504, 0.3894, 0.8174], ["Ta", 0.7839, 0.033, 0.3113], ["O", 0.5825, 0.607, 0.3179], ["N", 0.4628, 0.2457, 0.5981], ["H", 0.9523, 0.9149, 0.2564], ["H", 0.0512, 0.2953, 0.231], ["H", 0.9177, 0.8018, 0.2142], ["H", 0.4119, 0.9849, 0.2177], ["H", 0.5152, 0.5462, 0.914], ["H", 0.2677, 0.4646, 0.8861], ["H", 0.9361, 0.2504, 0.8893], ["H", 0.1688, 0.5104, 0.906]]}, "structure_after_r2scan": {"lattice_angstrom": [[11.424, 0.0, 0.0], [-5.712, 9.894, 0.0], [0.0, 0.0, 27.169]], "sites_fractional": [["W", 0.1933, 0.7455, 0.0619], ["Se", 0.8594, 0.4114, 0.0005], ["Se", 0.8595, 0.4109, 0.124], ["W", 0.3585, 0.0775, 0.0624], ["Se", 0.0263, 0.7452, 0.0006], ["Se", 0.0265, 0.7447, 0.1237], ["W", 0.1934, 0.2446, 0.0621], ["Se", 0.86, 0.9119, 0.0002], ["Se", 0.858, 0.911, 0.1233], ["W", 0.36, 0.5786, 0.0614], ["Se", 0.027, 0.2448, 0.0008], ["Se", 0.0261, 0.2445, 0.1233], ["W", 0.5268, 0.9121, 0.0605], ["Se", 0.1917, 0.5783, 0.0005], ["Se", 0.1937, 0.5784, 0.1232], ["W", 0.5261, 0.4111, 0.0622], ["Se", 0.1923, 0.0775, 0.0006], ["Se", 0.1924, 0.0779, 0.1239], ["W", 0.6927, 0.7446, 0.0613], ["Se", 0.3597, 0.411, 0.0003], ["Se", 0.3598, 0.4124, 0.1233], ["W", 0.8593, 0.078, 0.0618], ["Se", 0.5264, 0.7446, 0.9993], ["Se", 0.5262, 0.7466, 0.1221], ["W", 0.6928, 0.2453, 0.062], ["Se", 0.3588, 0.9123, 0.9998], ["Se", 0.362, 0.9114, 0.1226], ["W", 0.8609, 0.5776, 0.0621], ["Se", 0.5241, 0.2431, 0.0014], ["Se", 0.5259, 0.245, 0.1238], ["W", 0.0257, 0.9115, 0.0622], ["Se", 0.695, 0.5767, 0.0008], ["Se", 0.6941, 0.5784, 0.1229], ["W", 0.0256, 0.4112, 0.062], ["Se", 0.694, 0.08, 0.0001], ["Se", 0.692, 0.0774, 0.1231], ["O", 0.2055, 0.7993, 0.445], ["O", 0.14, 0.3773, 0.7839], ["O", 0.7649, 0.3557, 0.6306], ["Ta", 0.3244, 0.3714, 0.4635], ["O", 0.9002, 0.5906, 0.7469], ["Ta", 0.2962, 0.5971, 0.5571], ["Ta", 0.943, 0.3367, 0.3048], ["O", 0.3022, 0.2992, 0.327], ["O", 0.2501, 0.9023, 0.231], ["Ta", 0.984, 0.0063, 0.6919], ["O", 0.3463, 0.7415, 0.8364], ["O", 0.3827, 0.0443, 0.398], ["O", 0.7692, 0.6446, 0.8179], ["O", 0.1427, 0.403, 0.5618], ["N", 0.6399, 0.3036, 0.9035], ["Ta", 0.9454, 0.6396, 0.8144], ["O", 0.6946, 0.5018, 0.4392], ["Ta", 0.1332, 0.534, 0.6767], ["O", 0.1544, 0.6371, 0.5356], ["O", 0.3854, 0.9895, 0.5098], ["Ta", 0.1168, 0.2605, 0.6044], ["O", 0.3666, 0.5834, 0.4947], ["O", 0.1345, 0.018, 0.6527], ["Ta", 0.6883, 0.4684, 0.8713], ["O", 0.9448, 0.3932, 0.7165], ["O", 0.1536, 0.3453, 0.4504], ["O", 0.6418, 0.4732, 0.5735], ["Ta", 0.4085, 0.8048, 0.6973], ["O", 0.8519, 0.2167, 0.8119], ["O", 0.4585, 0.5087, 0.4233], ["O", 0.3874, 0.3616, 0.5266], ["Ta", 0.1254, 0.1896, 0.3018], ["O", 0.0869, 0.3545, 0.3522], ["O", 0.1426, 0.1309, 0.5602], ["Ta", 0.3987, 0.9401, 0.4459], ["N", 0.0168, 0.5021, 0.4433], ["O", 0.5365, 0.3518, 0.3652], ["Ta", 0.9663, 0.2778, 0.7607], ["O", 0.8201, 0.8492, 0.6855], ["O", 0.6595, 0.7167, 0.4064], ["Ta", 0.2408, 0.5747, 0.802], ["Ta", 0.6465, 0.2836, 0.5792], ["Ta", 0.8321, 0.4951, 0.6873], ["N", 0.0655, 0.2992, 0.2625], ["O", 0.346, 0.9538, 0.8172], ["Ta", 0.5552, 0.7077, 0.4605], ["Ta", 0.6525, 0.6618, 0.2572], ["O", 0.2581, 0.9331, 0.5879], ["O", 0.2815, 0.2813, 0.6295], ["O", 0.5306, 0.7456, 0.6756], ["O", 0.6601, 0.3543, 0.7185], ["O", 0.9493, 0.4975, 0.2831], ["O", 0.6928, 0.8852, 0.4815], ["Ta", 0.1987, 0.9754, 0.2839], ["O", 0.8634, 0.2578, 0.9058], ["Ta", 0.5901, 0.6461, 0.8219], ["Ta", 0.0713, 0.6551, 0.4805], ["O", 0.8066, 0.6142, 0.3502], ["Ta", 0.4947, 0.9184, 0.8224], ["O", 0.2704, 0.8743, 0.7185], ["N", 0.6822, 0.9815, 0.3713], ["O", 0.4283, 0.7946, 0.5554], ["O", 0.604, 0.8138, 0.8269], ["O", 0.4489, 0.9282, 0.6449], ["Ta", 0.7106, 0.0253, 0.4385], ["Ta", 0.4354, 0.9529, 0.5752], ["O", 0.411, 0.5463, 0.5886], ["O", 0.9157, 0.6637, 0.5041], ["O", 0.2004, 0.479, 0.879], ["O", 0.7244, 0.3643, 0.5177], ["Ta", 0.647, 0.6705, 0.6855], ["O", 0.8828, 0.1763, 0.4489], ["N", 0.2575, 0.6321, 0.7312], ["O", 0.7889, 0.1713, 0.2825], ["Ta", 0.5613, 0.2766, 0.7752], ["O", 0.4005, 0.555, 0.8095], ["N", 0.1365, 0.0819, 0.252], ["O", 0.265, 0.6451, 0.6308], ["Ta", 0.8951, 0.6311, 0.2908], ["O", 0.5901, 0.1358, 0.8007], ["O", 0.5966, 0.0237, 0.8765], ["O", 0.9422, 0.0669, 0.3294], ["O", 0.5245, 0.4957, 0.6589], ["O", 0.512, 0.9012, 0.7506], ["Ta", 0.2524, 0.0911, 0.6], ["Ta", 0.6215, 0.5407, 0.3762], ["O", 0.0782, 0.8181, 0.808], ["O", 0.5415, 0.3999, 0.8147], ["N", 0.8715, 0.7683, 0.2411], ["O", 0.615, 0.104, 0.5707], ["O", 0.8593, 0.3133, 0.3684], ["O", 0.8813, 0.5769, 0.8814], ["O", 0.3778, 0.1503, 0.7576], ["O", 0.9701, 0.1131, 0.6346], ["Ta", 0.7143, 0.2194, 0.8638], ["Ta", 0.2341, 0.96, 0.7669], ["Ta", 0.73, 0.5367, 0.504], ["O", 0.4669, 0.8154, 0.4381], ["Ta", 0.0006, 0.3429, 0.4158], ["Ta", 0.3633, 0.1862, 0.3614], ["O", 0.7768, 0.6096, 0.6635], ["O", 0.0607, 0.7933, 0.3045], ["O", 0.6935, 0.8481, 0.2736], ["Ta", 0.4623, 0.4124, 0.5966], ["O", 0.6161, 0.6308, 0.7487], ["O", 0.5413, 0.6104, 0.2082], ["O", 0.3836, 0.1, 0.3037], ["N", 0.5926, 0.5744, 0.8882], ["O", 0.9457, 0.1216, 0.7308], ["O", 0.0853, 0.9904, 0.7436], ["O", 0.6334, 0.6352, 0.5062], ["O", 0.0683, 0.5651, 0.814], ["O", 0.168, 0.0525, 0.3474], ["O", 0.5934, 0.0841, 0.4543], ["O", 0.1264, 0.3708, 0.6613], ["O", 0.0073, 0.582, 0.6544], ["O", 0.3185, 0.2301, 0.4298], ["O", 0.7261, 0.5363, 0.2569], ["O", 0.7498, 0.3811, 0.8175], ["Ta", 0.7656, 0.0074, 0.3111], ["O", 0.5603, 0.5834, 0.3182], ["N", 0.455, 0.2194, 0.5975], ["H", 0.9299, 0.8706, 0.244], ["H", 0.0446, 0.2807, 0.226], ["H", 0.8845, 0.7432, 0.2062], ["H", 0.3286, 0.9208, 0.2118], ["H", 0.5421, 0.5716, 0.9193], ["H", 0.2809, 0.479, 0.89], ["H", 0.9313, 0.2374, 0.8948], ["H", 0.1707, 0.516, 0.9052]]}, "definitions": "The barrier for holes is the channel's valence edge less the insulator's, and that for electrons is the insulator's conduction edge less the channel's. By our own rule, the glass's valence edge passes over one filled level for every 20 anions, which in oxides usually puts it 0.2 to 0.7 eV under the highest, and with nitrogen can put it further. Its conduction edge passes over up to as many empty levels that are spread over fewer than ten atoms.", "run_times": ["r²SCAN and HSE06 on the channel in our DFT code, 2 runs (3 to 12 atoms): 24 to 45 s each on 16 vCPUs (AMD EPYC, Intel Xeon).", "melt, quench and vibrations of the glass with PET-MAD, 6 runs (98 atoms): 808 to 2,066 s each on 4 vCPUs (AMD EPYC, Intel Xeon).", "r²SCAN relaxation of the glass in our DFT code, 6 runs (98 atoms): 106 to 384 s each on 16 vCPUs (AMD EPYC).", "levels of the glass in our DFT code, once with HSE06 and twice with dielectric-dependent PBE0, 6 runs (98 atoms): 179 to 394 s each on 16 vCPUs (AMD EPYC).", "melt and quench of the film with PET-MAD, 16 runs (130 atoms): 721 to 2,483 s each on 4 vCPUs (AMD EPYC, Intel Xeon).", "relaxation of the sheet on the film with PET-MAD and D3, 16 runs (166 atoms): 182 to 641 s each on 4 vCPUs (AMD EPYC, Intel Xeon).", "r²SCAN+rVV10 relaxation of the stack in our DFT code, 16 runs (166 atoms): 84 to 147 s each on 16 vCPUs (AMD EPYC, Intel Xeon)."]}